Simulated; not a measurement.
{"formula": "Y3RhSn3Ge2", "space_group": "P-62m", "property": "band gap", "method": {"name": "HSE06, without phonons or spin–orbit coupling", "program": "dft", "known_error": "In our tests HSE06 closed several narrow gaps, of up to 0.3 eV, and an optical one of 0.75 eV. A zero can also be false where the real crystal has a lower symmetry."}, "structure": {"cell": {"a": 7.472, "c": 4.205}, "sites": [["Y", "3f", 0.4059, 0, 0], ["Rh", "1a", 0, 0, 0], ["Sn", "3g", 0.7578, 0, 0.5], ["Ge", "2d", "1/3", "2/3", 0.5]], "relaxed_in": "r²SCAN", "starting_structure": "a calculated one from the Alexandria database"}, "values": {"band_gap_eV": 0.0, "band_gap_with_spin_orbit_eV": null}, "ground_state": {"method": "r²SCAN", "program": "dft", "energy_above_hull_meV_per_atom": 78, "band_gap_eV": 0.0, "band_gap_with_spin_orbit_eV": 0.0, "magnetic_order": "none"}, "notes_on_the_results": {"notes": ["HSE06 with spin–orbit coupling wasn't run, since so plain a metal would have no gap with it either."]}, "run_times": {"this_property": ["HSE06 single point with band energies (9 atoms, 112 k-points, bands at 8 k-points): 56 s on 16 vCPUs (AMD EPYC)."]}}